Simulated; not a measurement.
{"formula": "ZnIn2Te4", "space_group": "I-4", "property": "relaxed structure and ground state", "method": {"name": "r²SCANh", "program": "dft", "in_general": "The crystal is relaxed with density functional theory in a plane-wave PAW code, using r²SCANh, a hybrid of r²SCAN with a tenth of exact exchange, with spin. DFT starts from a learned potential's guess (PET-MAD or PET-OMat) where that lies near the starting structure, and from the starting structure too where the guess goes far. A few collinear magnetic orders are tried wherever a moment survives, and the relaxation keeps the starting symmetry unless such an order lowers it. All this is at 0 K, for perfectly ordered crystals, without zero-point energy, spin–orbit coupling, a Hubbard U or long-range dispersion forces. Here r²SCAN relaxes each crystal first and searches its magnetic orders. r²SCANh then relaxes it again on a coarser k-mesh, and its energy is corrected to the usual mesh by the change that r²SCAN shows between the two. That leaves an error of about 2 meV per atom in an insulator, and up to 20 in a metal. Where both functionals give a crystal no moments and a gap of over 0.15 eV, and r²SCAN shows that the coarser mesh displaces its structure, that is corrected in the same way.", "caveats": ["Spin–orbit coupling, which is left out, may narrow this gap. In our tests on 257 tellurides, pooled over methods from PBE and r²SCAN to hybrids and G₀W₀, it took 0.2 eV off the gap in the median, and up to 0.6."]}, "values": {"volume_Å3_per_atom": 34.2, "density_g_per_cm3": 5.59, "formation_energy_eV_per_atom": -0.55, "band_gap_eV": 1.85, "least_direct_gap_eV": 1.85, "magnetic_order": "none"}, "structure": {"cell": {"a": 6.2, "c": 12.455}, "sites": [["Zn", "2a", 0, 0, 0], ["In", "2b", 0, 0, 0.5], ["In", "2c", 0, 0.5, 0.25], ["Te", "8g", 0.2186, 0.2614, 0.8693]], "relaxed_in": "r²SCANh", "starting_structure": "a calculated one from the Materials Project", "before_relaxation": {"space_group": "I-4", "cell": {"a": 6.209, "c": 12.495}, "sites": [["Zn", "2a", 0, 0, 0], ["In", "2b", 0, 0, 0.5], ["In", "2c", 0, 0.5, 0.25], ["Te", "8g", 0.2169, 0.2617, 0.8691]]}}, "notes_on_the_results": {"notes": ["Relaxed ZnIn₂Te₄: space group I-4, 7 atoms in the primitive cell, 34.20 Å³ per atom, 5.59 g/cm³", "Neighbours: Zn has 4 Te at 2.67 Å [ZnTe₄ tetrahedron, angles 105 to 112°]. In1 has 4 Te at 2.81 Å [InTe₄ tetrahedron]. In2 has 4 Te at 2.81 Å [InTe₄ tetrahedron, angles 106 to 116°]. Te has 1 Zn at 2.67 Å and 2 In at 2.81 Å.", "Formation energy: −0.550 eV per atom, from hcp Zn (space group P6_3/mmc), tetragonal In (space group I4/mmm) and trigonal Te (space group P3_121).", "Magnetism: no moments.", "r²SCAN had relaxed the crystal to 34.34 Å³ per atom.", "Band gap (r²SCANh): 1.85 eV, direct, at Γ. Spin–orbit coupling, which is left out, may narrow this gap. In our tests on 257 tellurides, pooled over methods from PBE and r²SCAN to hybrids and G₀W₀, it took 0.2 eV off the gap in the median, and up to 0.6. On this structure r²SCAN's gap is 1.39 eV, and direct."]}, "run_times": {"this_calculation": ["r²SCAN single point, 4 runs (7 atoms): from 4 s (3×3×3 k-mesh) to 10 s (6×6×6 k-mesh) on 4 vCPUs, summing to 31 s.", "r²SCAN relaxation (7 atoms, 36 k-points, 5 steps): 8 s on 4 vCPUs (AMD EPYC 9R45).", "r²SCANh relaxation (7 atoms, 3×3×3 k-mesh, 4 steps): 30 s on 16 vCPUs (AMD EPYC).", "r²SCAN single point with band energies, 2 runs (7 atoms, 36 k-points): 7 s (bands at 18 k-points) and 11 s (bands at 62 k-points) on 4 vCPUs (AMD EPYC).", "r²SCANh single point with band energies (7 atoms, 75 k-points, bands at 3 k-points): 33 s on 16 vCPUs (AMD EPYC).", "Together these used 21 vCPU-minutes."]}}